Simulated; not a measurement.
{"formula": "TlAlThS4", "space_group": "P2_1/m", "property": "relaxed structure and formation energy", "method": {"name": "r²SCAN+rVV10", "program": "our DFT code"}, "notes": ["A learned potential took the relaxation's first steps, and DFT finished it. No distortion of lower symmetry was looked for, except any that an order of spins or orbitals brings, so the crystal may be unstable against one.", "The values with spin–orbit coupling rest on a further run, with no atom moved. All the others leave it out. In our tests on ThN and ThTe, the coupling raised the formation energy by 0.01 eV per atom in our DFT code, but by 0.06 and 0.03 in VASP.", "The hull is built from a list of measured and predicted phases of these elements, in the same method. Most of those were relaxed by a learned potential and then loosely by DFT, which in a few left the potential's cell as it was.", "In our tests the cohesive energies of Th to Cm missed by up to 1 eV per atom.", "Without spin–orbit coupling, which lowers free atoms of Tl, Pb, Bi and Po, the cohesive energy is too high.", "A label such as S1 counts that element's sites, in the structure's order.", "The formation energy is relative to hcp Tl, fcc Al, fcc Th and orthorhombic S₈.", "Our list of phases has no other structure of this formula, so none was compared.", "Thorium has no stable isotope, so this crystal is radioactive.", "The gap in r²SCAN+rVV10 is typically 20 to 30% too narrow, by our tests."], "structure": {"cell": {"a": 6.574, "b": 6.549, "c": 8.689, "beta": 108.57}, "sites": [["Tl", "2e", 0.2297, 0.25, 0.4361], ["Al", "2e", 0.7178, 0.25, 0.8149], ["Th", "2e", 0.2659, 0.25, 0.9435], ["S", "2e", 0.921, 0.25, 0.6557], ["S", "2e", 0.9284, 0.25, 0.0765], ["S", "4f", 0.4874, 0.5086, 0.7862]], "relaxed_in": "r²SCAN+rVV10", "before_relaxation": {"source": "a calculated one from the Alexandria database", "space_group": "P2_1/m", "cell": {"a": 6.64, "b": 6.624, "c": 8.902, "beta": 107.38}, "sites": [["Tl", "2e", 0.2218, 0.25, 0.4311], ["Al", "2e", 0.7269, 0.25, 0.8242], ["Th", "2e", 0.269, 0.25, 0.9449], ["S", "2e", 0.9325, 0.25, 0.6675], ["S", "2e", 0.9339, 0.25, 0.0773], ["S", "4f", 0.4967, 0.5071, 0.7945]]}}, "values": {"formation_energy_eV_per_atom": -1.527, "energy_above_hull_meV_per_atom": 68, "cohesive_energy_eV_per_atom": 5.06, "band_gap_eV": 2.6, "gap_is_direct": false, "least_direct_gap_eV": 2.76, "density_g_per_cm3": 5.54, "volume_Å3_per_atom": 25.33, "magnetic_order": "none", "formation_energy_with_spin_orbit_eV_per_atom": -1.502, "band_gap_with_spin_orbit_eV": 2.57, "least_direct_gap_with_spin_orbit_eV": 2.64, "dimensions_of_bonding": 3, "is_polar": false, "nearest_neighbours_Å": {"Al–S": 2.21, "Th–S": 2.79, "Tl–S": 3.12}, "neighbours": {"Tl": "8 S at 3.12 to 3.46 Å", "Al": "4 S (1 at 2.21, 2 at 2.23 and 1 at 2.25 Å) [AlS₄ tetrahedron, angles 99 to 117°]", "Th": "8 S (6 at 2.79 to 2.87 and 2 at 3.50 Å) and 2 Al at 3.42 and 3.49 Å [1 more S at 4.14 Å]", "S1": "1 Al at 2.21 Å, 1 Th at 2.79 Å and 3 Tl (1 at 3.20 and 2 at 3.44 Å)", "S2": "1 Al at 2.25 Å, 3 Th (1 at 2.81 and 2 at 3.50 Å) and 1 Tl at 3.12 Å", "S3": "1 Al at 2.23 Å, 2 Th at 2.85 and 2.87 Å and 2 Tl at 3.42 and 3.46 Å"}, "shortest_distances_of_other_pairs_Å": {"Tl–Al": 3.8}, "lowest_mixture_of_other_formulas": [{"formula": "TlAlS2", "space_group": "C2/c", "share_of_atoms": 0.571, "formation_energy_eV_per_atom": -1.045, "structure_is_from": "the Materials Project"}, {"formula": "ThS2", "space_group": "Pnma", "share_of_atoms": 0.429, "formation_energy_eV_per_atom": -2.329, "structure_is_from": "the Materials Project"}], "energy_above_that_mixture_meV_per_atom": 68}, "notes_on_the_results": {"notes": ["Through its 8 S, Tl shares faces with 2 Th, edges with 4 Tl, 3 Al and 2 Th, and corners with 2 Tl, 2 Al and 4 Th. Through its 4 S, Al shares edges with 3 Tl and 4 Th, and corners with 2 Tl. Through its 8 S, Th shares faces with 2 Tl, edges with 2 Tl, 4 Al and 4 Th, and corners with 4 Tl and 2 Th.", "No moments survive from a start with parallel spins.", "The band gap is indirect, from Γ to the zone-boundary point k = (0.5, 0, 0). The least direct gap lies at Γ. Here k is in the reciprocal axes of the conventional cell."], "on_the_method": {"known_error": "On compounds with a large volume per atom in our tests, it missed measured formation enthalpies by 0.06 eV per atom and volumes by 1.7% on average. Its competing phases and elements may have used any of our builds. Put on one zero, their energies agreed within 0.13 meV per atom in nine of ten, but about one magnetic run in fifty ended in another state."}}, "run_times": {"relaxation_and_ground_state": ["The learned potential PET-MAD, first guess at the structure, which DFT may not use (14 atoms): 17 s on 4 vCPUs (AMD EPYC).", "Our DFT code, r²SCAN+rVV10 single point, 2 runs (14 atoms): 11 s (3×3×3 k-mesh) and 23 s (24 k-points, spin-polarised) on 4 vCPUs (Intel Xeon).", "Our DFT code, r²SCAN+rVV10 relaxation, 2 runs (14 atoms): 8 s (24 k-points, 8 steps) and 11 s (120 k-points, 2 steps) on 16 vCPUs.", "Our DFT code, r²SCAN+rVV10 single point with band energies (14 atoms, 24 k-points, bands at 76 k-points): 15 s on 16 vCPUs (Intel Xeon).", "Our DFT code, r²SCAN+rVV10 single point with band energies (14 atoms, 24 k-points, bands at 20 k-points): 18 s on 4 vCPUs (Intel Xeon).", "Our DFT code, r²SCAN+rVV10+SOC single point with band energies (14 atoms, 3×3×3 k-mesh, bands at 14 k-points): 10 s on 16 vCPUs (AMD EPYC).", "Together these used 16 vCPU-minutes."]}}